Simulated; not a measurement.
{"property": "core-level binding energies and their shifts (XPS)", "surface": "hydroxylated monoclinic HfO₂(-111), with 2.3 terminal OH and 2.3 bridging OH per nm²", "species": "EtSH (ethanethiol), adsorbed whole. Its S is bonded to 1 Hf of the surface. It donates 1 hydrogen bond.", "structure_from": "r²SCAN+rVV10 in our DFT code relaxed it, after a search with a learned potential. It's the lowest structure found in which the adsorbate stays whole, and its reactions, which may lead lower, weren't searched for. In that functional it lies at -1.12 eV from the clean slab and the free adsorbate.", "series": ["Core levels after adsorption of H2S and the thiols, RSH, on hydroxylated monoclinic HfO₂(-111), with 2.3 terminal OH and 2.3 bridging OH per nm², changing the group R", "Core levels after adsorption of ethyl compounds, EtX, on hydroxylated monoclinic HfO₂(-111), with 2.3 terminal OH and 2.3 bridging OH per nm², changing the head group X", "Core levels after adsorption of EtSH on hydroxylated crystalline oxides, changing the oxide", "Core levels after adsorption of EtSH on hydroxylated HfO₂, changing its form and face", "Core levels after adsorption of EtSH on the metals, nitrides and oxides that meet in selective deposition, changing the surface", "Core levels after adsorption of EtSH on monoclinic HfO₂(-111), changing how the surface is ended"], "slab": "The slab was cut from the bulk crystal, with 3 trilayers, of which the lowest is held. Water was split on it, at places that were sought with the learned potential PET-MAD and ranked in r²SCAN+rVV10. Its back has the same ending, which is held too. Here its cell has 18 H, 78 O, 36 Hf, 2 C and S in all, on 1.31 nm², which makes 0.76 of the added species per nm². A terminal OH can lean over to bridge two Hf at almost no change of energy, so an adsorbate can move it. On the like face of ZrO₂ every OH is bridging.", "definition": "A binding energy is the energy that takes one electron out of that atom's core shell, with the other electrons relaxed and the nuclei held, as in the main line of an X-ray photoelectron spectrum (XPS). It counts from the clean face's vacuum level, with the substrate's own lines held where they are on the clean face, as spectra are aligned in practice. A measured spectrum counts from the sample's Fermi level, and so lies several eV lower, so it's the distances between the lines here, the substrate's included, that compare with one. A shift is this line less the other, so that a positive one is a higher binding energy. Its initial-state part is the change in the depth of the shell's Kohn–Sham level without a hole, and its final-state part is the rest, which is negative where the hole is better screened. Satellites, multiplets and vibrations are left out.", "method": "Plane-wave PAW DFT in VASP 6.6.1, in r²SCAN, HSE06 and PBEsol, all on that one structure, with a cutoff of 450 eV, real-space projectors, Gaussian smearing of 0.05 eV, the Γ point, and the Coulomb kernel cut off across the vacuum. The PAW files are H, O, Hf_sv_GW, C and S_GW. Each energy is the difference of two self-consistent total energies, with and without the hole (ΔSCF). The hole is spherical and has no spin, and the rest of the core is frozen. The runs have no spin. The electron leaves the slab. Our own classical correction turns the thin slab, with a hole in every cell, into a thick solid with one hole. It treats the hole as a charge in a layered dielectric (after Komsa and Pasquarello, Phys. Rev. Lett. 110, 095505, 2013), whose permittivity is the slab's own answer to a field in r²SCAN. With a hole the bands' fillings are held, with few or no empty bands, so VASP's warnings of too few bands and of their order are expected. The energy is minimised until a step gains under 3 meV, or for at most 16 steps (twice, if those still gain over 30), in PBEsol from the ground state's orbitals, and then in each other functional from the last one's. That aims at the state which grows out of the ground state, though where the hole pulls an empty level down, electrons can drift into it. Charges are Bader's, from critic2, and count the hole's own. They're only a rough guide to a shift, since a hole makes its atom's basin swell, and the border between two atoms of one element moves easily. So a species' gain of Bader electrons overstates what the hole draws from the slab, most of all where its atom is bonded to the surface. A bond here is a distance within about 0.4 Å of the sum of two covalent radii.", "scale": "The calculation gives only differences, so each functional is made to match one measured line of each element, which no shift depends on: S 2p3/2 at 170.2 eV in H2S gas (as given by Jolly, 1980); C 1s at 290.84 eV in CH4 gas (as given by Wang and Chong, 2025); Hf 4f7/2 at 14.2 eV from the Fermi level in hafnium (as given by the X-Ray Data Booklet), with HSE06 made to match r²SCAN on HfCl4 gas instead; O 1s at 539.9 eV in H2O gas (as given by Ozaki et al., 2016). ", "known_errors": "Our lab check was on OH, water and small molecules on oxides, half of them on TiO₂. r²SCAN missed 14 measured shifts between two lines of one element in one sample by 0.30 eV on average, or 11% of their mean size (HSE06 by 0.31 eV and PBEsol by 0.29 eV), and by 1.1 at most, and had the right sign in 14 of the 14 of 0.2 eV or more. It missed 4 distances between lines of unlike elements by 0.34 eV on average, or 0.16% (HSE06 by 0.26 eV and PBEsol by 0.53 eV), and by 0.5 at most. That met our own marks. It had no case like this one, with such a species on this sort of substrate, so these values' errors may be larger. A transition metal's own line in a compound is less sure: r²SCAN missed 6 measured shifts of Ti, Cr, Fe and Co between gases by 0.45 eV on average, or 18% (HSE06 by 0.30 eV). The scale of Hf is set in a metallic crystal, and carries over to other materials less well. On such scales r²SCAN's binding energies of gases were off from measurements by -0.1 to +0.1 eV for Sn, -1.2 to -0.3 eV for Ti, -1.1 to -0.3 eV for Cr, +0.3 to +0.4 eV for Fe and +0.2 to +0.9 eV for Co (at most 0.3%), and no other element was tested. A distance between such a line and another element's has that error too, and shifts between like compounds should be surer. On the molecules by which we chose the PAW files, r²SCAN's shifts differed on average from those of all-electron PySCF, whose whole core relaxes, by 0.29 eV for S (6%; 6 molecules; 0.05 eV in the final-state part alone), 0.05 eV for C (1%; 10 molecules; 0.03 eV in the final-state part alone), 0.04 eV for Hf (2%; 3 molecules; 0.25 eV in the final-state part alone) and 0.03 eV for O (2%; 8 molecules; 0.05 eV in the final-state part alone). In tests on a few insulators and semiconductors, a line moved by 0.03 eV on average and 0.16 at most with the holes twice as far apart, at the same coverage (21 holes, in PBEsol); by 0.03 eV on average and 0.10 at most with a thicker slab (9 holes, in PBEsol); by 0.01 eV on average and 0.08 at most with a finer k-mesh (15 holes, in PBEsol); by 0.03 eV on average and 0.13 at most with a cutoff of 600 eV and exact projectors (9 holes, in r²SCAN). Between our thin slabs of one compound, the distance of the substrate's own lines from each other varies by up to about 0.4 eV (0.7 in SrTiO₃). No shift of a surface species from a free molecule was checked against measurements, and such a one also has the error of the face's vacuum level. The lines are for this coverage, and include the field of the species in the other cells. In three PBEsol tests outside metals, a quarter of the coverage moved a line by 0.14 to 0.37 eV, or 14 to 27% of the species' change to the vacuum level. A line also depends on its structure: bonds 0.02 Å shorter moved one molecule's Hf 4f by 0.22 eV.", "substrate": {"about": "Its own lines are of a hole on one atom near the clean slab's middle, which is only 5 Å under its outermost atoms, moved by their initial-state shifts to the mean of that element's atoms there.", "binding_energy_eV": {"Hf 4f7/2": {"r²SCAN": 21.33, "HSE06": 21.31, "PBEsol": 20.97}, "O 1s": {"r²SCAN": 535.2, "HSE06": 535.2, "PBEsol": 535.35}}, "standard_deviation_of_those_atoms'_levels_in_r²SCAN_eV": {"Hf": 0.05, "O": 0.21}, "electronic_permittivity_in_the_slab's_middle_in_r²SCAN": 4.4, "change_of_the_vacuum_level_from_the_clean_face's_in_r²SCAN_eV": -0.3}, "lines": [{"line": "S 2p3/2", "atom": "S1", "which_is": "S in EtSH, bonded to H and C, and to Hf of the surface", "atoms_like_it_with_itself": 1, "bond_lengths_ang": {"H": [1.38], "C": [1.83], "surface Hf": [2.81]}, "hydrogen_bonds": ["donated to O, 1.82 Å from the H"], "height_over_the_clean_face's_outermost_heavy_atom_ang": 1.0, "binding_energy_eV": {"r²SCAN": 168.17, "HSE06": 168.24, "PBEsol": 168.16}, "shifts": [{"from": "free EtSH's S bonded to H and C", "eV": {"r²SCAN": -1.0, "HSE06": -0.95, "PBEsol": -1.05}, "initial-state_part_in_r²SCAN_eV": 0.65, "final-state_part_in_r²SCAN_eV": -1.65}], "in_r²SCAN": {"bader_charge_without_and_with_the_hole_e": [-0.23, -0.15], "species'_gain_of_bader_electrons_with_the_hole": 0.22, "correction_for_the_hole's_images_already_included_eV": 2.67}}, {"line": "C 1s", "atom": "C2", "which_is": "C in EtSH, bonded to 2 H, C and S", "atoms_like_it_with_itself": 1, "bond_lengths_ang": {"H": [1.09, 1.09], "C": [1.52], "S": [1.83]}, "height_over_the_clean_face's_outermost_heavy_atom_ang": 1.6, "binding_energy_eV": {"r²SCAN": 290.45, "HSE06": 290.5, "PBEsol": 290.41}, "shifts": [{"from": "free EtSH's C bonded to 2 H, C and S", "eV": {"r²SCAN": -1.09, "HSE06": -1.05, "PBEsol": -1.17}, "initial-state_part_in_r²SCAN_eV": 0.21, "final-state_part_in_r²SCAN_eV": -1.3}], "in_r²SCAN": {"bader_charge_without_and_with_the_hole_e": [-0.04, -1.08], "species'_gain_of_bader_electrons_with_the_hole": 0.15, "correction_for_the_hole's_images_already_included_eV": 2.76}}, {"line": "C 1s", "atom": "C3", "which_is": "C in EtSH, bonded to 3 H and C", "atoms_like_it_with_itself": 1, "bond_lengths_ang": {"H": [1.09, 1.09, 1.09], "C": [1.52]}, "height_over_the_clean_face's_outermost_heavy_atom_ang": 2.1, "binding_energy_eV": {"r²SCAN": 290.18, "HSE06": 290.2, "PBEsol": 290.12}, "shifts": [{"from": "free EtSH's C bonded to 3 H and C", "eV": {"r²SCAN": -0.72, "HSE06": -0.7, "PBEsol": -0.79}, "initial-state_part_in_r²SCAN_eV": 0.41, "final-state_part_in_r²SCAN_eV": -1.13}], "in_r²SCAN": {"bader_charge_without_and_with_the_hole_e": [0.04, -1.09], "species'_gain_of_bader_electrons_with_the_hole": 0.11, "correction_for_the_hole's_images_already_included_eV": 2.86}}, {"line": "Hf 4f7/2", "atom": "Hf4", "which_is": "surface Hf bonded to 6 O, and to S of the species", "atoms_like_it_with_itself": 1, "bond_lengths_ang": {"O": [2.05, 2.12, 2.14, 2.15, 2.16, 2.24], "species S": [2.81]}, "height_over_the_clean_face's_outermost_heavy_atom_ang": -1.8, "binding_energy_eV": {"r²SCAN": 21.43, "HSE06": 21.43, "PBEsol": 21.07}, "shifts": [{"from": "the substrate's own line", "eV": {"r²SCAN": 0.1, "HSE06": 0.12, "PBEsol": 0.1}, "initial-state_part_in_r²SCAN_eV": 0.11, "final-state_part_in_r²SCAN_eV": -0.01}], "in_r²SCAN": {"bader_charge_without_and_with_the_hole_e": [2.62, 2.73], "correction_for_the_hole's_images_already_included_eV": 2.33}}], "agreement_of_the_functionals": {"shifts_whose_sign_they_agree_on": 3, "shifts_whose_sign_they_disagree_on": 0, "other_shifts_within_0.1_eV_of_zero_in_one_or_more": 1, "their_mean_span": "0.08 eV, or 11% of the shifts' mean size"}, "clean_face's_top_atoms'_binding_energies_in_r²SCAN_eV": ["Hf bonded to 7 O, 1.9 Å deep: 21.28", "Hf bonded to 7 O, 2.2 Å deep: 21.59", "Hf bonded to 6 O, 1.9 Å deep: 21.52"], "structure": {"about": "In Å, with z along the outward normal. The atoms with lines are numbered, and the rest of the species and the slab's nearest atoms follow.", "cell_ang": [[11.87, 0.0, 0.0], [-4.945, 11.033, 0.0], [0.0, 0.0, 24.0]], "atoms": ["S1 0.00 0.00 0.00", "C2 1.06 1.34 0.65", "C3 0.20 2.51 1.09", "Hf4 -0.30 0.25 -2.79", "H 0.83 3.32 1.46", "H -0.38 2.90 0.24", "H -0.50 2.23 1.88", "H 1.75 1.64 -0.13", "H 1.61 0.93 1.50", "H 1.04 -0.87 -0.25", "O 2.55 -1.60 -0.95", "O -0.23 0.01 -4.82", "O 1.74 0.81 -2.72", "O -1.55 -1.38 -2.16", "O 0.82 -1.58 -2.91", "O -0.73 2.31 -2.32", "O -2.36 0.68 -3.59", "H -2.30 1.96 -0.42", "O 1.91 3.44 -1.62", "H 3.36 -1.64 -0.44", "H 1.76 -3.22 -1.20", "H 2.42 4.19 -1.23", "O -3.08 2.04 -0.98", "Hf 2.81 -1.03 -2.93", "Hf 0.22 4.19 -2.69", "O 1.24 -3.95 -1.61", "Hf 2.96 2.39 -3.21", "Hf -2.01 0.81 -5.69", "Hf -3.32 -1.30 -3.20", "Hf -0.45 -3.19 -2.68", "Hf -2.80 2.64 -2.90"]}, "run_times": ["the ground state of a slab in VASP, in PBEsol and then r²SCAN and then HSE06, with its answer to a field (135 atoms): 4,884 s on 16 vCPUs (AMD EPYC).", "a core hole of a slab in VASP, in PBEsol and then r²SCAN and then HSE06, 4 runs (135 atoms): 1,507 to 2,905 s each on 16 vCPUs (AMD EPYC, Intel Xeon)."]}